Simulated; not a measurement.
{"formula": "V6O5F19", "space_group": "P1", "property": "effective masses", "method": {"name": "r²SCAN+U+rVV10 without spin–orbit coupling or phonons, as the bare bands' conductivity masses, averaged over each edge's carriers at 300 K", "program": "The DFT code and BoltzTraP2 26.3.1"}, "notes": ["A carrier's mass is the harmonic mean over directions.", "The distance to the next band is the least at one k-point, among the states within 0.1 eV of the edge.", "The moments are held in their order, which a real crystal may have lost at 300 K. Another order, even of nearly the same energy, can halve or double a heavy mass.", "Values are capped at 50 mₑ. A heavier mass is only rough, and the interpolation's noise can make it far too light.", "These masses can depend strongly on the U, and with the same U two codes differed by a quarter in one of our tests. Real carriers in such a crystal may hop as small polarons, which are left out.", "The remaining notes are on the crystal's structure and ground state.", "In our tests on five chlorides and bromides, the gap in r²SCAN with a U was up to 1.5 eV too narrow. We have tested no fluoride, whose gap may be several eV too narrow.", "r²SCAN+U+rVV10 can choose the wrong magnetic order, or give one to a crystal that really has none.", "A U can give moments to a compound with one d electron that really has none, as it does the metal SrVO₃, and VO₂, whose ions really pair."], "caution": "Some of these results are doubtful; see the notes after them.", "structure": {"cell": {"a": 5.007, "b": 5.42, "c": 13.782, "alpha": 81.55, "beta": 89.82, "gamma": 88.21}, "sites": [["V", "1a", 0, 0, 0], ["V", "1a", 0.0191, 0.6458, 0.6656], ["V", "1a", 0.4177, 0.7084, 0.3292], ["V", "1a", 0.4635, 0.4941, 0.001], ["V", "1a", 0.5025, 0.1129, 0.6732], ["V", "1a", 0.9305, 0.1926, 0.3438], ["O", "1a", 0.1703, 0.2457, 0.9712], ["O", "1a", 0.1835, 0.8944, 0.6381], ["O", "1a", 0.1774, 0.5584, 0.2975], ["O", "1a", 0.2846, 0.7458, 0.97], ["O", "1a", 0.7756, 0.9461, 0.3757], ["F", "1a", 0.0935, 0.5513, 0.7883], ["F", "1a", 0.0961, 0.239, 0.4503], ["F", "1a", 0.0969, 0.888, 0.1195], ["F", "1a", 0.2556, 0.0399, 0.3024], ["F", "1a", 0.2931, 0.4172, 0.6361], ["F", "1a", 0.3527, 0.0658, 0.7872], ["F", "1a", 0.356, 0.3914, 0.1193], ["F", "1a", 0.3556, 0.7256, 0.4523], ["F", "1a", 0.5857, 0.1072, 0.5517], ["F", "1a", 0.586, 0.4303, 0.889], ["F", "1a", 0.6045, 0.7788, 0.2228], ["F", "1a", 0.6889, 0.1206, 0.0397], ["F", "1a", 0.6999, 0.7953, 0.7069], ["F", "1a", 0.6601, 0.4334, 0.3716], ["F", "1a", 0.765, 0.6124, 0.0382], ["F", "1a", 0.7876, 0.2823, 0.7042], ["F", "1a", 0.8589, 0.6111, 0.5573], ["F", "1a", 0.8651, 0.9407, 0.89], ["F", "1a", 0.8501, 0.2766, 0.2209]], "relaxed_in": "r²SCAN+U+rVV10 (U = 1 eV on V)", "starting_structure": "a calculated one from the Materials Project"}, "values": {"electron_mass_mₑ": 25, "electron_masses_by_direction_mₑ": {"at 16° from b": 11, "at 14° from a": 34, "normal to the ab plane": "over 50"}, "electron_mass_within_layers_mₑ": 17, "electron_density_of_states_mass_mₑ": 19, "effective_density_of_conduction_states_at_300_K_per_cm3": 2e+21, "distance_to_the_next_conduction_band_of_its_spin_eV": 0.0, "hole_mass_mₑ": 47, "hole_masses_by_direction_mₑ": {"along a": 16, "at 2° from b": "over 50", "normal to the ab plane": "over 50"}, "hole_mass_within_layers_mₑ": 31, "hole_density_of_states_mass_mₑ": 12, "effective_density_of_valence_states_at_300_K_per_cm3": 1e+21, "distance_to_the_next_valence_band_of_its_spin_eV": 1.43}, "ground_state": {"method": "r²SCAN+U+rVV10", "program": "dft", "energy_above_hull_meV_per_atom": 25, "magnetic_order": "antiferromagnetic"}, "notes_on_the_results": {"notes": ["Electrons: 11.0 mₑ at 16° from b, 34.0 at 14° from a and over 1200 normal to the ab plane, with a harmonic mean of 24.7. Within the layers the mass runs from 11.0 mₑ at 16° from b to 34.0 at 14° from a, with a harmonic mean of 16.6. Their density-of-states mass, with all bands and valleys, is 18.5 mₑ. At the edge's own wavevector, the next band of its spin lies 0.01 eV higher. Among the states within 0.1 eV of the edge, that vertical distance falls to zero.", "Holes: 16.3 mₑ along a, 330 at 2° from b and over 100000 normal to the ab plane, with a harmonic mean of 46.6. Within the layers the mass runs from 16.3 mₑ along a to 330 at 2° from b, with a harmonic mean of 31.0, or 24.6 with the heavier counted as 50. Their density-of-states mass, with all bands and valleys, is 11.7 mₑ. At the edge's own wavevector, the next band of its spin lies 1.51 eV lower. Among the states within 0.1 eV of the edge, that vertical distance falls to about 1.43 eV.", "The gap of these bands, 1.91 eV, is well under HSE06's, 3.54, but HSE06 can overstate the gaps of such compounds, so either may be the nearer.", "The magnetic cell is twice as large as the crystal's primitive cell. That folds the bands, so the next band can be the same one, brought from another wavevector.", "A check of the slopes at some points suggests that the interpolation makes the electrons about 10% too heavy.", "The remaining notes are on the crystal's structure and ground state.", "The crystal's relaxation moved far from the starting structure.", "Started from a learned potential's guess instead, DFT relaxes the crystal into another form, with space group P1 and 11.94 Å³ per atom, which is 7 meV per atom lower.", "Another structure of this formula, one from the Materials Project in space group P1 too but with its atoms arranged differently, lies 10 meV per atom below the crystal."], "on_the_method": {"known_error": "We have no test on magnets or on bands as narrow as its electrons' and holes', whose masses depend strongly on the functional and the U, and whose real carriers often hop as small polarons."}}, "run_times": {"this_property": ["r²SCAN+U+rVV10 single point with band energies, 8 runs (60 atoms, 60 k-points, spin-polarised): from 2.2 min (bands at 42 k-points) to 16 min (bands at 160 k-points) on 16 vCPUs, summing to 63 min.", "BoltzTraP2, band interpolation and Boltzmann transport (60 atoms, 34 bands, 358 irreducible k-points): 9 s on 4 vCPUs (Intel Xeon).", "Together these used 17 vCPU-hours."]}}